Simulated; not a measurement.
{"formula": "Mg13Pt2", "space_group": "P-1", "property": "electric field gradients and quadrupole couplings", "method": {"name": "r²SCAN", "program": "dft", "known_error": "These runs use's own PAW data, which differ from the ground state's."}, "notes": ["The gradients are for atoms at rest. Vzz is the tensor's principal value of largest size. A coupling is the size of eQVzz/h, for the isotope's tabulated quadrupole moment Q (Stone, IAEA, INDC(NDS)-0833, 2021). A site's number counts its element's sites in the structure's order.", "Spin–orbit coupling is left out, which can move the gradients at and beside Pt. In our tests it moved some heavy elements' by next to nothing, and Bi's in Bi₂Se₃ by over half.", "We haven't compared a gradient at Pt with measurement, so the known error doesn't cover it."], "caution": "Some of these results are doubtful; see the notes after them.", "values": {"sites": {"Mg1": {"Vzz_1e21_V_per_m2": -3.55, "asymmetry": 0.09, "isotope": "25Mg", "quadrupole_coupling_size_MHz": 17.1, "highest_NQR_line_MHz": 5.12}, "Mg2": {"Vzz_1e21_V_per_m2": -1.39, "asymmetry": 0.8, "isotope": "25Mg", "quadrupole_coupling_size_MHz": 6.66, "highest_NQR_line_MHz": 1.82}, "Mg3": {"Vzz_1e21_V_per_m2": -1.36, "asymmetry": 0.45, "isotope": "25Mg", "quadrupole_coupling_size_MHz": 6.55, "highest_NQR_line_MHz": 1.89}, "Mg4": {"Vzz_1e21_V_per_m2": -1.66, "asymmetry": 0.32, "isotope": "25Mg", "quadrupole_coupling_size_MHz": 7.99, "highest_NQR_line_MHz": 2.35}, "Mg5": {"Vzz_1e21_V_per_m2": -1.41, "asymmetry": 0.46, "isotope": "25Mg", "quadrupole_coupling_size_MHz": 6.79, "highest_NQR_line_MHz": 1.96}, "Mg6": {"Vzz_1e21_V_per_m2": -1.31, "asymmetry": 0.73, "isotope": "25Mg", "quadrupole_coupling_size_MHz": 6.31, "highest_NQR_line_MHz": 1.74}, "Mg7": {"Vzz_1e21_V_per_m2": 1.99, "asymmetry": 0.8, "isotope": "25Mg", "quadrupole_coupling_size_MHz": 9.58, "highest_NQR_line_MHz": 2.62}, "Pt": {"Vzz_1e21_V_per_m2": 5.85, "asymmetry": 0.6, "Vzz_axis": "at 88° to its shortest bond (to Mg)"}}}, "structure": {"cell": {"a": 5.993, "b": 7.305, "c": 8.061, "alpha": 67.45, "beta": 89.66, "gamma": 77.49}, "sites": [["Mg", "1a", 0, 0, 0], ["Mg", "2i", 0.0408, 0.5762, 0.6412], ["Mg", "2i", 0.1797, 0.0014, 0.653], ["Mg", "2i", 0.2256, 0.5735, 0.0252], ["Mg", "2i", 0.2909, 0.0878, 0.2602], ["Mg", "2i", 0.4314, 0.2274, 0.8664], ["Mg", "2i", 0.4763, 0.3443, 0.4323], ["Pt", "2i", 0.1899, 0.7223, 0.3093]], "relaxed_in": "r²SCAN", "starting_structure": "a calculated one from the Alexandria database"}, "ground_state": {"method": "r²SCAN", "program": "dft", "energy_above_hull_meV_per_atom": 42, "magnetic_order": "none"}, "notes_on_the_results": {"notes": ["At Pt, a coarser mesh of k-points changes the gradient by 10%.", "By Löwdin's projections in the DFT code, Pt's d orbitals hold 9.54 electrons, and dxy + dx²−y² − (dxz + dyz)/2 − dz² is −0.01, with z along the axis of Vzz. These counts move charge from anions to cations, so they compare only between sites with like neighbours, and to about 0.03 electron. A positive imbalance makes Vzz more positive, but uneven p orbitals, which aren't counted, often outweigh it.", "The gradient at Pt is what is left of large parts that cancel.", "At Mg1, Mg2, Mg3, Mg4, Mg5, Mg6 and Mg7, a coarser mesh of k-points may change the gradient by up to a quarter, or by 0.04 × 10²¹ V/m² where it is small.", "Where the asymmetry is near 1, Vzz's sign and axis say little."]}, "run_times": {"this_property": ["r²SCAN single point with electric field gradients (15 atoms, 648 k-points): 2.1 min on 16 vCPUs (Intel Xeon).", "r²SCAN single point with electric field gradients on a coarser k-mesh as a check (15 atoms, 294 k-points): 2.2 min on 4 vCPUs (Intel Xeon).", "r²SCAN single point (15 atoms, 294 k-points): 30 s on 16 vCPUs (AMD EPYC).", "Together these used 50 vCPU-minutes."]}}